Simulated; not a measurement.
{"material": "RuAl(110) on Mo-ended Mo₃Si(001) (A15 structure)", "family": "metal films on silicides and a germanide", "design": {"metal": "RuAl(110)", "substrate": "Mo3Si(001):Mo"}, "interface": "RuAl(110) on Mo-ended Mo₃Si(001) (A15 structure)", "metal_structure": "caesium chloride", "model": "A clean film on a clean face, at 0 K. It is strained to a common cell with at least six of its atoms to a layer, and never to a smaller one or a multiple of that, even where the two lattices match, so it usually meets the face at many different sites. The work of adhesion is the work to part them, or twice the metal's surface energy if that is less. The contact angle follows from it by the Young–Dupré equation.", "method": "r²SCAN+rVV10 with PAW at 450 eV, in the DFT code. The learned potential PET-MAD searched for the face's reconstruction and the film's placing, and DFT relaxed the lowest that it found, with the ceramic's lower half held and the film's outer layers rigid. There is no dipole correction. Each material's crystal and surface energy, and an insulator's band edges, were calculated once beforehand, and aren't among this design's timed runs.", "check_against_measurements": {"summary": "No measurement of wetting was found for these crystals, so the values are unchecked. On insulating oxides and halides, the same method's changes were 0.73 J/m² off, against 0.84 for predicting none.", "properties": {}}, "known_limit": "The work to part is the strained film's, while the metal's surface energy is the unstrained one. The contact angle, the cap on the work of adhesion and any interface energy therefore mix the two, and may be biased where the strain changes the film's area by over 5%, as it does in this cell. The size of that bias wasn't calculated.", "warnings": ["This face's ending names its highest atoms, or an ionic crystal's highest cation, which needn't make up its whole outer plane.", "The film is perfectly ordered, and none of its elements is let gather at a face. Its contact angle is only formal."], "work_of_adhesion_J_per_m2": 3.94, "work_to_part_J_per_m2": 3.94, "work_to_part_before_sides_relax_J_per_m2": 5.22, "work_to_part_by_PET_MAD_J_per_m2": 3.45, "given_back_as_sides_relax_J_per_m2": {"film": 1.14, "ceramic": 0.14}, "contact_angle_degrees": 63, "metal_surface_energy_J_per_m2": 2.7, "ceramic_surface_energy_mean_of_both_faces_J_per_m2": 3.13, "first_layer_above_highest_ceramic_atom_angstrom": 1.71, "first_layer_to_nearest_ceramic_atom": {"Al–Mo": {"least_angstrom": 2.35, "mean_angstrom": 2.81, "film_atoms": 6, "film_atoms_near_the_least": 2, "near_means_within_angstrom": 0.35}, "Al–Si": {"least_angstrom": 2.82, "mean_angstrom": 3.63, "film_atoms": 6, "film_atoms_near_the_least": 2, "near_means_within_angstrom": 0.35}, "Ru–Mo": {"least_angstrom": 2.28, "mean_angstrom": 2.73, "film_atoms": 6, "film_atoms_near_the_least": 2, "near_means_within_angstrom": 0.35}, "Ru–Si": {"least_angstrom": 2.45, "mean_angstrom": 3.33, "film_atoms": 6, "film_atoms_near_the_least": 3, "near_means_within_angstrom": 0.35}}, "in_the_top_angstrom_of_a_cell_of_the_bare_face": "1 Mo and 1 Si", "area_angstrom2": 71.3, "film_principal_strains": [0.0026, -0.0548], "angle_as_laid_between_film_shortest_in_plane_bond_and_face_shortest_repeat_degrees": 0.0, "k_mesh": [5, 2, 1], "crystals": ["Mo₃Si is indexed in Pm-3n, with a = 4.874 Å, as DFT relaxed it. It started from the Crystallography Open Database's entry 1539541, which PET-MAD relaxed first.", "RuAl is indexed in Pm-3m, with a = 2.977 Å, as DFT relaxed it. It started from the Crystallography Open Database's entry 1527371, which PET-MAD relaxed first."], "structure_relaxed_by_PET_MAD": {"cell_angstrom": [[4.874, 0.0, 0.0], [0.0, 14.622, 0.0], [0.0, 0.0, 27.705]], "elements": ["Mo", "Mo", "Mo", "Mo", "Mo", "Mo", "Si", "Si", "Si", "Mo", "Mo", "Mo", "Mo", "Mo", "Mo", "Mo", "Mo", "Mo", "Si", "Si", "Si", "Mo", "Mo", "Mo", "Mo", "Mo", "Mo", "Mo", "Mo", "Mo", "Si", "Si", "Si", "Mo", "Mo", "Mo", "Mo", "Mo", "Mo", "Mo", "Mo", "Mo", "Si", "Si", "Si", "Mo", "Mo", "Mo", "Al", "Al", "Al", "Al", "Al", "Al", "Ru", "Ru", "Ru", "Ru", "Ru", "Ru", "Al", "Al", "Al", "Al", "Al", "Al", "Ru", "Ru", "Ru", "Ru", "Ru", "Ru", "Al", "Al", "Al", "Al", "Al", "Al", "Ru", "Ru", "Ru", "Ru", "Ru", "Ru", "Al", "Al", "Al", "Al", "Al", "Al", "Ru", "Ru", "Ru", "Ru", "Ru", "Ru"], "positions_angstrom": [[1.236, 14.621, 5.65], [1.236, 4.873, 5.65], [1.236, 9.747, 5.65], [3.637, 0.001, 5.65], [3.637, 4.875, 5.65], [3.637, 9.749, 5.65], [2.436, 2.437, 5.5], [2.436, 7.311, 5.5], [2.436, 12.185, 5.5], [4.874, 2.437, 6.526], [4.874, 7.311, 6.526], [4.874, 12.185, 6.526], [2.437, 3.648, 7.917], [2.437, 8.522, 7.917], [2.437, 13.396, 7.917], [2.437, 1.226, 7.917], [2.437, 6.1, 7.917], [2.437, 10.974, 7.917], [4.874, -0.0, 7.918], [4.874, 4.874, 7.918], [4.874, 9.748, 7.918], [0.0, 2.437, 9.074], [0.0, 7.311, 9.074], [0.0, 12.185, 9.074], [1.203, -0.001, 10.346], [1.24, 4.875, 10.347], [1.206, 9.753, 10.354], [3.637, -0.003, 10.352], [3.675, 4.871, 10.345], [3.641, 9.748, 10.357], [2.465, 2.438, 10.392], [2.445, 7.316, 10.363], [2.403, 12.19, 10.405], [4.92, 2.445, 11.542], [4.888, 7.314, 11.516], [4.816, 12.176, 11.544], [2.55, 3.668, 12.855], [2.412, 8.528, 12.802], [2.334, 13.418, 12.868], [2.463, 1.202, 12.832], [2.508, 6.09, 12.791], [2.349, 10.952, 12.882], [4.841, 0.004, 12.786], [4.976, 4.907, 12.842], [4.811, 9.735, 12.877], [0.187, 2.521, 13.872], [0.036, 7.306, 13.936], [-0.169, 12.164, 13.875], [3.892, 4.775, 15.557], [5.633, 2.42, 16.183], [7.361, 7.28, 15.494], [4.353, 12.183, 16.19], [6.0, 9.779, 15.567], [7.631, 14.51, 15.764], [6.31, 4.844, 15.263], [3.069, 2.358, 15.459], [4.93, 7.289, 16.188], [6.868, 12.148, 15.494], [3.582, 9.718, 15.262], [5.226, 14.654, 15.231], [5.844, 5.994, 18.081], [7.337, 3.63, 17.88], [4.177, 8.593, 18.106], [5.902, 13.373, 17.933], [7.541, 10.924, 17.866], [4.171, 15.817, 17.974], [4.881, 3.675, 17.972], [6.628, 15.775, 17.942], [3.357, 6.042, 17.804], [5.128, 10.901, 17.961], [6.657, 8.505, 17.796], [3.44, 13.412, 17.976], [4.202, 4.847, 20.1], [5.827, 2.41, 20.1], [7.451, 7.284, 20.1], [4.202, 12.158, 20.1], [5.827, 9.721, 20.1], [7.451, 14.595, 20.1], [6.639, 4.847, 20.1], [3.39, 2.41, 20.1], [5.014, 7.284, 20.1], [6.639, 12.158, 20.1], [3.39, 9.721, 20.1], [5.014, 14.595, 20.1], [5.827, 6.065, 22.205], [7.451, 3.628, 22.205], [4.202, 8.502, 22.205], [5.827, 13.376, 22.205], [7.451, 10.939, 22.205], [4.202, 15.813, 22.205], [5.014, 3.628, 22.205], [6.639, 15.813, 22.205], [3.39, 6.065, 22.205], [5.014, 10.939, 22.205], [6.639, 8.502, 22.205], [3.39, 13.376, 22.205]]}, "structure_relaxed_by_DFT": {"cell_angstrom": [[4.874, 0.0, 0.0], [0.0, 14.622, 0.0], [0.0, 0.0, 27.705]], "elements": ["Mo", "Mo", "Mo", "Mo", "Mo", "Mo", "Si", "Si", "Si", "Mo", "Mo", "Mo", "Mo", "Mo", "Mo", "Mo", "Mo", "Mo", "Si", "Si", "Si", "Mo", "Mo", "Mo", "Mo", "Mo", "Mo", "Mo", "Mo", "Mo", "Si", "Si", "Si", "Mo", "Mo", "Mo", "Mo", "Mo", "Mo", "Mo", "Mo", "Mo", "Si", "Si", "Si", "Mo", "Mo", "Mo", "Al", "Al", "Al", "Al", "Al", "Al", "Ru", "Ru", "Ru", "Ru", "Ru", "Ru", "Al", "Al", "Al", "Al", "Al", "Al", "Ru", "Ru", "Ru", "Ru", "Ru", "Ru", "Al", "Al", "Al", "Al", "Al", "Al", "Ru", "Ru", "Ru", "Ru", "Ru", "Ru", "Al", "Al", "Al", "Al", "Al", "Al", "Ru", "Ru", "Ru", "Ru", "Ru", "Ru"], "positions_angstrom": [[1.236, 14.621, 5.65], [1.236, 4.873, 5.65], [1.236, 9.747, 5.65], [3.637, 0.001, 5.65], [3.637, 4.875, 5.65], [3.637, 9.749, 5.65], [2.436, 2.437, 5.5], [2.436, 7.311, 5.5], [2.436, 12.185, 5.5], [4.874, 2.437, 6.526], [4.874, 7.311, 6.526], [4.874, 12.185, 6.526], [2.437, 3.648, 7.917], [2.437, 8.522, 7.917], [2.437, 13.396, 7.917], [2.437, 1.226, 7.917], [2.437, 6.1, 7.917], [2.437, 10.974, 7.917], [4.874, -0.0, 7.918], [4.874, 4.874, 7.918], [4.874, 9.748, 7.918], [0.0, 2.437, 9.074], [0.0, 7.311, 9.074], [0.0, 12.185, 9.074], [1.202, -0.002, 10.366], [1.235, 4.87, 10.359], [1.203, 9.75, 10.366], [3.635, -0.004, 10.368], [3.672, 4.871, 10.359], [3.642, 9.751, 10.37], [2.453, 2.432, 10.367], [2.44, 7.312, 10.334], [2.406, 12.185, 10.374], [4.923, 2.438, 11.521], [4.883, 7.312, 11.501], [4.807, 12.181, 11.52], [2.538, 3.658, 12.812], [2.418, 8.53, 12.776], [2.314, 13.404, 12.862], [2.461, 1.199, 12.857], [2.483, 6.091, 12.763], [2.346, 10.958, 12.834], [4.83, 0.004, 12.782], [4.973, 4.915, 12.881], [4.811, 9.717, 12.913], [0.194, 2.532, 13.83], [0.025, 7.308, 13.906], [-0.19, 12.138, 13.825], [3.89, 4.778, 15.484], [5.638, 2.421, 16.154], [7.296, 7.289, 15.433], [4.373, 12.206, 16.156], [5.994, 9.784, 15.549], [7.614, 14.525, 15.719], [6.313, 4.861, 15.265], [3.094, 2.391, 15.485], [4.841, 7.281, 16.184], [6.874, 12.14, 15.484], [3.579, 9.703, 15.244], [5.208, 14.663, 15.206], [5.91, 6.015, 18.036], [7.342, 3.625, 17.863], [4.216, 8.634, 18.086], [5.91, 13.38, 17.911], [7.564, 10.947, 17.853], [4.188, 15.837, 17.941], [4.887, 3.698, 17.923], [6.646, 15.781, 17.891], [3.421, 6.037, 17.772], [5.153, 10.913, 17.909], [6.688, 8.514, 17.741], [3.448, 13.434, 17.922], [4.217, 4.859, 20.047], [5.842, 2.422, 20.047], [7.467, 7.296, 20.047], [4.217, 12.17, 20.047], [5.842, 9.733, 20.047], [7.467, 14.607, 20.047], [6.654, 4.859, 20.047], [3.405, 2.422, 20.047], [5.03, 7.296, 20.047], [6.654, 12.17, 20.047], [3.405, 9.733, 20.047], [5.03, 14.607, 20.047], [5.842, 6.077, 22.152], [7.467, 3.64, 22.152], [4.217, 8.514, 22.152], [5.842, 13.388, 22.152], [7.467, 10.951, 22.152], [4.217, 15.825, 22.152], [5.03, 3.64, 22.152], [6.654, 15.825, 22.152], [3.405, 6.077, 22.152], [5.03, 10.951, 22.152], [6.654, 8.514, 22.152], [3.405, 13.388, 22.152]]}, "run_times": ["search of a film's placings with PET-MAD (96 atoms): 78 s on 16 vCPUs (AMD EPYC).", "r²SCAN+rVV10 relaxation of a slab, 5 runs (48 to 96 atoms): 41 to 355 s each on 16 vCPUs (AMD EPYC, Intel Xeon)."]}